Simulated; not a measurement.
{"formula": "Cu3SiS4", "space_group": "I-42m", "property": "plasma frequency and Fermi velocity", "method": {"name": "r²SCAN", "program": "The DFT code and BoltzTraP2 26.3.1", "known_error": "In our tests on 28 metals, its plasma frequencies missed the measured ones by 13% in the median and were mostly too high, most of all in the magnets Fe and FeSn, at 1.7 and 2.6 times the measured."}, "notes": ["BoltzTraP2 interpolated the bands from 153 irreducible k-points. The sums over the Fermi surface are at 300 K, without spin–orbit coupling. The plasma frequency is Drude's, unscreened. All electrons are taken to have one mean free path λ, which isn't calculated. Correlations that make electrons heavier are left out."], "structure": {"cell": {"a": 5.187, "c": 10.357}, "sites": [["Cu", "2a", 0, 0, 0], ["Cu", "4d", 0, 0.5, 0.25], ["Si", "2b", 0, 0, 0.5], ["S", "8i", 0.2386, 0.2386, 0.379]], "relaxed_in": "r²SCAN", "starting_structure": "a calculated one from the Alexandria database"}, "values": {"plasma_frequency_eV": 2.54, "rms_fermi_velocity_1e5_m_per_s": 2.2, "resistivity_times_mean_free_path_1e-16_ohm_m2": 18.7, "lowest_plasma_frequency_eV": 2.44, "highest_plasma_frequency_eV": 2.58, "resistivity_times_mean_free_path_along_best_axis_1e-16_ohm_m2": 16.8, "resistivity_times_mean_free_path_along_worst_axis_1e-16_ohm_m2": 24.0}, "ground_state": {"method": "r²SCAN", "program": "dft", "energy_above_hull_meV_per_atom": 0, "magnetic_order": "none"}, "notes_on_the_results": {"notes": ["The plasma frequency is 2.58 eV in the ab plane and 2.44 along c, with a root mean square of 2.54. On their own k-mesh, these sums have 0.89 states per eV and atom at the Fermi level.", "The resistivity times λ is 16.8 × 10⁻¹⁶ Ω m² in the ab plane and 24.0 along c, with a harmonic mean of 18.7."]}, "run_times": {"this_property": ["r²SCAN single point with band energies, 2 runs (8 atoms, 400 k-points): 15 s (bands at 66 k-points) and 26 s (bands at 153 k-points) on 4 vCPUs (AMD EPYC).", "r²SCAN single point with band energies (8 atoms, 400 k-points, bands at 320 k-points): 14 s on 16 vCPUs (AMD EPYC).", "BoltzTraP2, band interpolation and Boltzmann transport, 2 runs (8 atoms): 3 s (4 bands, 153 irreducible k-points) and 4 s (3 bands, 66 irreducible k-points) on 4 vCPUs (AMD EPYC).", "Together these used 6.9 vCPU-minutes."]}}